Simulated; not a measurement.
{"formula": "Ti6CrFe5", "space_group": "Immm", "property": "relaxed structure and formation energy", "method": {"name": "r²SCAN", "program": "dft", "known_error": "On magnetic metals in our tests, it missed measured formation enthalpies by 0.08 eV per atom and volumes by 2% on average. Its competing phases and elements may have used any of our builds. Put on one zero, their energies agreed within 0.13 meV per atom in nine of ten, but about one magnetic run in fifty ended in another state."}, "notes": ["A learned potential took the relaxation's first steps, and DFT finished it. No distortion of lower symmetry was looked for, except any that an order of spins or orbitals brings, so the crystal may be unstable against one.", "The hull is built from a list of measured and predicted phases of these elements, in the same method. Most of those were relaxed by a learned potential and then loosely by DFT, which in a few left the potential's cell as it was.", "In our tests the cohesive energies of 22 transition metals missed by 0.4 eV per atom on average, and a compound carries its elements' errors in proportion.", "The states at the Fermi level are averaged over about 0.1 eV.", "A label such as Ti1 counts that element's sites, in the structure's order.", "Our list of phases has no other structure of this formula, so none was compared.", "r²SCAN puts the magnetic metals Cr, Fe and Co too low in energy beside many of their compounds, so one that has been made can seem unstable, most of all where that element is among its competing phases. In our tests, the formation energies of CoSb, Co₂P, Zr₂Co, HfCo₂, FeGe, FeSi and Cr₃Si lay about 0.1 to 0.2 eV per atom above measured ones, but those of Pt's alloys with Cr or Fe (CrPt₃, FePt, FePt₃ and Fe₃Pt) lay about as far below.", "r²SCAN can give a metal moments that are too large, or that the real one lacks, and can choose the wrong order."], "structure": {"cell": {"a": 4.246, "b": 6.026, "c": 12.749}, "sites": [["Ti", "4g", 0, 0.2584, 0], ["Ti", "8l", 0, 0.2458, 0.3303], ["Cr", "2b", 0, 0.5, 0.5], ["Fe", "2c", 0.5, 0.5, 0], ["Fe", "4i", 0, 0, 0.1614], ["Fe", "4j", 0.5, 0, 0.3314]], "relaxed_in": "r²SCAN", "before_relaxation": {"source": "a calculated one from the Alexandria database", "space_group": "Immm", "cell": {"a": 4.193, "b": 5.928, "c": 12.58}, "sites": [["Ti", "4g", 0, 0.2509, 0], ["Ti", "8l", 0, 0.2497, 0.3329], ["Cr", "2b", 0, 0.5, 0.5], ["Fe", "2c", 0.5, 0.5, 0], ["Fe", "4i", 0, 0, 0.1673], ["Fe", "4j", 0.5, 0, 0.3329]]}}, "values": {"formation_energy_eV_per_atom": -0.157, "energy_above_hull_meV_per_atom": 33, "cohesive_energy_eV_per_atom": 4.73, "band_gap_eV": 0.0, "states_at_fermi_level_per_eV_per_atom": 0.58, "unenhanced_sommerfeld_coefficient_mJ_per_K2_per_mol_of_atoms": 1.38, "density_g_per_cm3": 6.3, "volume_Å3_per_atom": 13.59, "magnetic_order": "ferrimagnetic", "kind_of_order_is_decided_in_this_method": true, "net_moment_μB_per_formula_unit": 4.15, "dimensions_of_bonding": 3, "is_polar": false, "nearest_neighbours_Å": {"Ti–Fe": 2.57, "Ti–Cr": 2.63}, "neighbours": {"Ti1": "6 Fe (2 at 2.57, 2 at 2.58 and 2 at 2.60 Å), 2 Cr at 2.63 Å and 6 Ti (1 at 2.91, 4 at 3.03 and 1 at 3.11 Å)", "Ti2": "7 Fe at 2.57 to 2.62 Å, 1 Cr at 2.65 Å and 6 Ti at 2.95 to 3.06 Å", "Cr": "8 Ti (4 at 2.63 and 4 at 2.65 Å) and 6 Fe (4 at 2.96 and 2 at 3.01 Å)", "Fe1": "8 Ti (4 at 2.57 and 4 at 2.62 Å), 2 Cr at 3.01 Å and 4 Fe at 3.02 Å", "Fe2": "8 Ti (2 at 2.58, 2 at 2.61 and 4 at 2.62 Å), 2 Cr at 2.96 Å and 4 Fe (2 at 3.01 and 2 at 3.03 Å)", "Fe3": "8 Ti (2 at 2.57, 4 at 2.59 and 2 at 2.60 Å) and 6 Fe (2 at 3.01, 2 at 3.02 and 2 at 3.03 Å)"}, "lowest_mixture_of_other_formulas": [{"formula": "TiFe", "space_group": "Pm-3m", "share_of_atoms": 0.833, "formation_energy_eV_per_atom": -0.228, "structure_is_from": "the Materials Project"}, {"formula": "Cr", "share_of_atoms": 0.083}, {"formula": "Ti", "share_of_atoms": 0.083}], "energy_above_that_mixture_meV_per_atom": 33}, "notes_on_the_results": {"notes": ["The formation energy is relative to ω-Ti (lower in r²SCAN than its usual form), antiferromagnetic bcc Cr and ferromagnetic bcc Fe."]}, "run_times": {"relaxation_and_ground_state": ["The learned potential PET-OMat, first guess at the structure, which DFT may not use (12 atoms): 12 s on 4 vCPUs (AMD EPYC).", "r²SCAN single point, 25 runs: from 10 s (12 atoms, 192 k-points, light settings) to 90 s (12 atoms, 200 k-points, spin-polarised, light settings) on 4 vCPUs (AMD EPYC), summing to 13 min.", "r²SCAN single point, 27 runs (spin-polarised): from 16 s (24 atoms, 96 k-points, light settings) to 95 s (24 atoms, 288 k-points) on 16 vCPUs, summing to 16 min.", "r²SCAN relaxation, 8 runs (spin-polarised): from 19 s (12 atoms, 192 k-points, 7 steps) to 66 s (24 atoms, 150 k-points, 5 steps) on 16 vCPUs, summing to 5.5 min.", "r²SCAN single point, 3 runs (12 atoms, spin-polarised, light settings): from 46 s (192 k-points) to 51 s (200 k-points) on 4 vCPUs (AMD EPYC), summing to 2.4 min.", "r²SCAN relaxation, with its SCF unconverged (24 atoms, 135 k-points, spin-polarised): 2.8 min on 16 vCPUs (AMD EPYC).", "r²SCAN relaxation (24 atoms, 135 k-points, spin-polarised, 11 steps): 19 min on 32 vCPUs (AMD EPYC).", "r²SCAN single point with band energies (12 atoms, 540 k-points, bands at 210 k-points, spin-polarised): 31 s on 16 vCPUs (AMD EPYC).", "Together these used 18 vCPU-hours."]}}